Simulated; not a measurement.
{"formula": "CsXeF7", "space_group": "P2_13", "property": "spin–orbit splittings at the band edges", "method": {"name": "r²SCAN with spin–orbit coupling", "program": "dft", "known_error": "In our tests on 11 semiconductors with no atom heavier than tellurium, r²SCAN's split-off energies were typically 5% under the measured ones (in Carrier and Wei, arXiv:cond-mat/0403409), while its gaps are usually too narrow, and its spin splittings have had only one test against measurement (Sakano et al., arXiv:1205.3005)."}, "notes": ["The bands, and so the gap, were made self-consistent with spin–orbit coupling, with no atom moved.", "Coordinates of k are in the reciprocal axes of the conventional cell.", "The remaining notes are on the crystal's structure and ground state.", "The gap of a halide in r²SCAN is typically 25 to 35% too narrow, by our tests.", "With spin–orbit coupling a gap in r²SCAN is usually too narrow, so it needn't be nearer the real one than the gap without."], "caution": "The crystal's structure or ground state is in some doubt; see the notes after the results.", "structure": {"cell": {"a": 8.523}, "sites": [["Cs", "4a", 0.1008, 0.1008, 0.1008], ["Xe", "4a", 0.4024, 0.4024, 0.4024], ["F", "4a", 0.5432, 0.5432, 0.5432], ["F", "12b", 0.0868, 0.8208, 0.8464], ["F", "12b", 0.1082, 0.6986, 0.113]], "relaxed_in": "r²SCAN", "starting_structure": "a calculated one from the Materials Project"}, "values": {"r²SCAN_gap_without_the_coupling_eV": 4.02, "r²SCAN_gap_with_the_coupling_eV": 3.51, "valence_top_at": "near k = (0.25, 0, 0.08)", "conduction_bottom_at": "near k = (0.17, 0, 0)", "valence_spin_splitting_meV": 2, "conduction_spin_splitting_meV": 18, "conduction_spin_splitting_coefficient_α_eV_Å": 0.08}, "ground_state": {"method": "r²SCAN", "program": "dft", "energy_above_hull_meV_per_atom": 0, "magnetic_order": "none"}, "notes_on_the_results": {"notes": ["Without the coupling, neither edge is a threefold level that lies clear of the other bands, so no split-off energy is given.", "Spins at the valence edge: the band's two branches lie 1.5 meV apart. The edge lies 0.194 Å⁻¹ from Γ, where time reversal makes them meet, and 2.8 meV higher than the band there. That is more than the splitting, so the edge has been moved by something else, and no linear coefficient describes it.", "Spins at the conduction edge: the band's two branches lie 18 meV apart. The edge lies 0.123 Å⁻¹ from Γ, where time reversal makes them meet, and 4.8 meV lower than the band there. Near Γ they part by 2αk, with a linear coefficient α of 0.08 eV Å in every direction. The spins point towards the point or away from it, in a radial pattern. Their component along any one axis makes up at most 33% of their squared length, with each direction of k weighted by its splitting squared. Rashba's pattern makes up 0% of the spins' squared length, with the same weights.", "The remaining notes are on the crystal's structure and ground state.", "The ground state's band edges weren't searched for again with spin–orbit coupling, so its gap with that may be too wide."]}, "run_times": {"this_property": ["r²SCAN+SOC single point with band energies (36 atoms, 3×3×3 k-mesh, with a search for the band edges over many further k-points): 2.0 min on 16 vCPUs (AMD EPYC)."]}}